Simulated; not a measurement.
{"formula": "RhSF", "space_group": "P3m1", "property": "point defect", "of": {"defect": "Ni on Rh's site"}, "method": {"name": "r²SCAN+rVV10 supercell at one k-point, searched from several starting structures in PBEsol, corrected for its size, and set against HSE06's band edges", "program": "VASP 6.6.1, with our DFT code for the band edges and the permittivity, and pydefect 0.10.1 for the correction", "known_error": "Twenty-nine levels of Ti to Cu, nearly all in tetrahedral semiconductors, were 0.2 eV from measured ones on average, but both in gaps of over 3.5 eV were 0.8 too high; formation energies were 0.5 eV off for Schottky and Frenkel pairs, nearly all in halides, and a like calculation of neutral oxygen vacancies was 0.8 eV off."}, "notes": ["Charges from +1 to −3 were calculated, in a supercell of 54 atoms whose images lie 9.8 Å apart. There, at one mean-value k-point, away from Γ, VASP relaxed 25 defect structures with PBEsol, and then, with r²SCAN+rVV10, the best at each charge that the defect held. A relaxation stops, often at its first step in the second functional, once it is predicted to gain under 4 meV more in the first or 8 meV in the second, and that gain is counted. One that runs out of steps may have up to 50 meV left. The size correction (after Kumagai and Oba) uses a static permittivity of 5.0 to 17.5 by axis.", "F₂ is taken as no richer than at 1000 K and 1 bar, and all else is at 0 K.", "Only the nearest neighbours are listed, so longer bonds may be left out.", "The remaining notes are on the crystal's structure and ground state.", "In our tests on compounds of Rh, Ir, Pd, Pt or Au with oxygen or a halogen, the gap in r²SCAN+rVV10 was typically 30 to 50% narrower than HSE06's, which may itself be too wide."], "caution": "Some of these results are doubtful; see the notes after them.", "values": {"host_band_gap_eV": 2.05, "stable_charges": [1, 0, -1], "further_charges_may_be_stable": true, "transition_levels": [{"charges": "+1/0", "above_valence_band_eV": 0.77, "below_conduction_band_eV": 1.28}, {"charges": "0/-1", "above_valence_band_eV": 1.24, "below_conduction_band_eV": 0.81}], "formation_energy_with_fermi_level_at_valence_band_top_eV": {"+1": 1.17, "0": 1.94, "-1": 3.17}, "formation_energy_with_fermi_level_in_mid_gap_eV": 1.94, "growth_for_these_energies": {"favours_the_defect": "most", "chemical_potentials_from_elements_at_0_K_eV": {"Ni": -2.38, "Rh": -1.06}, "in_equilibrium_with": ["solid Rh₂S₃ from the Materials Project", "solid NiF₂ from the Materials Project", "solid SF₆ from the Materials Project"]}, "unpaired_electrons": {"+1": 0, "0": 1, "-1": 2}, "capture_of_a_carrier": {"charge_before": -1, "captures": "hole", "zero_phonon_line_eV": 1.24, "relaxation_energy_eV": 0.27, "mean_phonon_energy_meV": 28, "huang_rhys_factor": 9.5, "classical_barrier_to_nonradiative_capture_eV": 0.87, "emission_peak_if_radiative_eV": 0.97, "emission_width_at_300_K_eV": 0.29}}, "structure": {"cell": {"a": 3.276, "c": 4.817}, "sites": [["Rh", "1a", 0, 0, 0], ["S", "1b", "1/3", "2/3", 0.2467], ["F", "1c", "2/3", "1/3", 0.7524]], "relaxed_in": "r²SCAN+rVV10", "starting_structure": "a guess, made by putting other elements into another crystal's structure, and relaxing or resizing it with learned potentials"}, "ground_state": {"method": "r²SCAN+rVV10", "program": "our DFT code", "energy_above_hull_meV_per_atom": 0, "magnetic_order": "none"}, "notes_on_the_results": {"notes": ["Aligned by the mean electrostatic potential, HSE06's valence-band top lies 0.64 eV below r²SCAN+rVV10's, and its conduction-band bottom 0.24 eV above r²SCAN+rVV10's, whose gap is 1.17 eV with the supercell's settings. Unless it is said below, a deep level stays put while those edges move, so its depth changes by that edge's shift.", "At a charge of −1, with two unpaired electrons and 73% of the atoms' spin on one Ni, it has 3 F at 2.22 to 2.28 Å and 3 S at 2.25 Å, where Rh had 3 S at 2.23 Å and 3 F at 2.24 Å. At a charge of 0, with one unpaired electron and 66% of the atoms' spin on one Ni, it has 3 F at 2.02 to 2.23 Å and 3 S at 2.20 to 2.27 Å, where Rh had 3 S at 2.23 Å and 3 F at 2.24 Å. At a charge of +1, it has 3 F at 2.06 Å and 3 S at 2.22 Å, where Rh had 3 S at 2.23 Å and 3 F at 2.24 Å.", "At a charge of −1 the defect can capture a hole from the valence-band top, which frees 1.24 eV. The atoms then move, by 2.0 amu^½ Å in mass-weighted distance, and give 0.27 eV to phonons, so the emission peaks at 0.97 eV. Of that relaxation, 0.08 eV is the correction for the cell's size, mostly for the ions' polarisation beyond it. The motion and its forces are only those within the cell. By the forces that set off that motion, the phonons' mean energy is 28 meV, and so the Huang–Rhys factor is 9.5. That makes the band 0.21 eV wide at half its height in the cold, and 0.29 eV at 300 K. The two states' parabolas cross 0.87 eV up, which is the classical barrier to capture without light. Any error in HSE06's gap passes into these energies. Stiff modes rule the phonons' mean energy, so the Huang–Rhys factor is a lower bound. This isn't the light of a transition within Ni's own d or f shells, which wasn't calculated. In our tests in GaN, this method's emission peaks were 0.15 to 0.9 eV too low.", "Where Ni has a partly filled d or f shell, its levels are less sure, since r²SCAN misplaces such a shell. At a charge of −3 a state with four unpaired electrons lay lowest in PBEsol, but had some of its charge in a band. So the one that was kept, with no unpaired electrons, may be an excited state, and that charge more stable than it seems.", "With the Fermi level at the valence-band top, the formation energy is 8.37 eV at a charge of −3. By these runs that charge is never stable, and in a larger cell the defect may not keep it."]}, "run_times": {"this_property": ["Our DFT code, r²SCAN single point, 2 runs (3 atoms): 3 s (972 k-points) and 4 s (240 k-points) on 4 vCPUs.", "Our DFT code, r²SCAN single point with band energies, 3 runs (3 atoms, 240 k-points): from 3 s (bands at 17 k-points) to 6 s (bands at 193 k-points) on 4 vCPUs (AMD EPYC), summing to 13 s.", "Our DFT code, HSE06 single point with band energies (3 atoms, 384 k-points, bands at 3 k-points): 14 s on 16 vCPUs (Intel Xeon).", "Our DFT code, r²SCAN single point with band energies (3 atoms, 450 k-points, bands at 4 k-points): 7 s on 4 vCPUs (Intel Xeon).", "Our DFT code, r²SCAN DFPT Γ-point phonons, permittivity and Born charges with their ground state (3 atoms, 384 k-points, further k-points of its own for the field's response): 19 s on 4 vCPUs (Intel Xeon).", "pydefect, finite-size charge corrections, 28 runs: 2 to 3 s each on 4 vCPUs, summing to 62 s.", "Its runs, timed or not, include those on the perfect crystal, and any on an element, but not those behind its hull of competing phases."]}}